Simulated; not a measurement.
{"formula": "FeBO3", "space_group": "R-3c", "property": "relaxed structure and ground state", "method": {"name": "revPBE+D3", "program": "dft", "in_general": "The crystal is relaxed with density functional theory in a plane-wave PAW code, using revPBE+D3, with spin. That is revPBE, a GGA functional, with the D3(BJ) correction for dispersion forces. DFT starts from a learned potential's guess (PET-MAD or PET-OMat) where that lies near the starting structure, and from the starting structure too where the guess goes far. A few collinear magnetic orders are tried wherever a moment survives, and the relaxation keeps the starting symmetry unless such an order lowers it. All this is at 0 K, for perfectly ordered crystals, without zero-point energy, spin–orbit coupling or a Hubbard U."}, "caution": "Some of these results are doubtful; see the notes after them.", "values": {"volume_Å3_per_atom": 9.2, "density_g_per_cm3": 4.14, "formation_energy_eV_per_atom": -1.786, "band_gap_eV": 0.9, "least_direct_gap_eV": 0.9, "magnetic_order": "antiferromagnetic", "net_spin_moment_μB_per_formula_unit": 0.0, "largest_atomic_spin_moment_μB": 3.75}, "structure": {"cell": {"a": 4.674, "c": 14.589}, "sites": [["Fe", "6b", 0, 0, 0], ["B", "6a", 0, 0, 0.25], ["O", "18e", 0.2964, 0, 0.25]], "relaxed_in": "revPBE+D3", "starting_structure": "a measured one from the Crystallography Open Database", "before_relaxation": {"space_group": "R-3c", "cell": {"a": 4.626, "c": 14.493}, "sites": [["Fe", "6b", 0, 0, 0], ["B", "6a", 0, 0, 0.25], ["O", "18e", 0.2981, 0, 0.25]]}}, "measured": ["Measured at an unlisted temperature: a = 4.626 Å and c = 14.493 Å (Diehl, Solid State Communications, 1975; COD 1511131). The relaxed volume is 2.8% larger. In the measured cell, the relaxed fractional coordinates put every atom within 0.01 Å of its measured place."], "notes_on_the_results": {"notes": ["Relaxed FeBO₃: space group R-3c, 10 atoms in the primitive cell, 9.20 Å³ per atom, 4.14 g/cm³", "Neighbours: Fe has 6 O at 2.05 Å [FeO₆ octahedron]. B has 3 O at 1.39 Å. O has 1 B at 1.39 Å and 2 Fe at 2.05 Å. The shortest Fe–Fe distance is 3.63 Å.", "Formation energy: −1.786 eV per atom, from ferromagnetic bcc Fe (space group Im-3m), α-rhombohedral B (space group R-3m) and O₂ molecules.", "D3's coefficients for Fe aren't steady in this crystal. As its lengths go from 85% to 102%, their change moves D3's energy by 126 meV per atom, by the program s-dftd3. In our tests of HSE06+D3, crystals in which it moved by over 8 meV per atom typically came out 2% larger in volume than in r²SCAN+rVV10, and others 3% smaller. So this cell and its energy may be false.", "Magnetism: antiferromagnetic, with no net moment. Spins are opposed in all of the Fe–Fe pairs at 3.63 Å and in none at 4.67 Å. The spins form alternating (001) layers, 2.4 Å apart. The moments within atomic spheres, whose radii are about 0.4 of each atom's shortest bond and so grow with it, are Fe ±3.75 μB.", "This is the lowest state found from seven collinear starts. On the structure relaxed from parallel spins, rougher runs with fewer k-points give the states these energies in meV per Fe, by the share of Fe–Fe pairs that are opposed: this order (all at 3.63 Å and none at 4.68 Å), −248; 2/3 at 3.63 Å and 2/3 at 4.68 Å, −175; half at 3.63 Å and 2/3 at 4.68 Å, −156; half at 3.63 Å and none at 4.68 Å, −143; parallel, 0. With each relaxed and with the full k-points, this state lies 251 meV per Fe below parallel spins. The list leaves out further states, from −120 up. In the list, the state at 0 is a metal.", "Band gap (revPBE+D3): 0.90 eV, direct, at the zone-boundary point k = (0.5, 0, 0.5). Here k is in the reciprocal axes of the conventional cell."], "on_the_method": {"caveats": ["D3's coefficients for Fe aren't steady in this crystal. As its lengths go from 85% to 102%, their change moves D3's energy by 126 meV per atom, by the program s-dftd3. In our tests of HSE06+D3, crystals in which it moved by over 8 meV per atom typically came out 2% larger in volume than in r²SCAN+rVV10, and others 3% smaller. So this cell and its energy may be false.", "D3's coefficients change steeply with this crystal's size, which may have given it a false cell, energy, modulus or magnetic order."]}}, "run_times": {"this_calculation": ["revPBE+D3 single point, 10 runs: from 3 s (10 atoms, 200 k-points, light settings) to 16 s (10 atoms, 11×11×11 k-mesh, spin-polarised) on 4 vCPUs, summing to 94 s.", "revPBE+D3 relaxation, 2 runs (10 atoms, spin-polarised): 6 s (448 k-points, 9 steps) and 7 s (200 k-points, 7 steps) on 16 vCPUs (AMD EPYC).", "revPBE+D3 single point with band energies (10 atoms, 448 k-points, bands at 271 k-points, spin-polarised): 8 s on 16 vCPUs (AMD EPYC).", "revPBE+D3 single point with band energies (10 atoms, 448 k-points, bands at 9 k-points, spin-polarised): 9 s on 4 vCPUs (Intel Xeon).", "s-dftd3, D3 dispersion energies at several volumes (10 atoms): 1 s on 4 vCPUs (Intel Xeon).", "Together these used 13 vCPU-minutes."]}}